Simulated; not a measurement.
{"film": "amorphous In–Ga–Zn oxide (In:Ga:Zn = 1:1:2)", "defect": "one H in an oxygen vacancy", "method": "Plane-wave PAW DFT in VASP 6.6.1, with the potentials In_d, Ga_d_GW, Zn, O and H, at 450 eV, in a periodic amorphous cell of about 72 metal atoms, made self-consistent at the one k-point (¼, ¼, ¼). Each run begins with a rough one in PBEsol, which in a charged cell gives a BRMIX warning, as it starts from neutral atoms. Every run is a single point at a structure that r²SCAN relaxed in our DFT code, in a cell that a learned potential had quenched. A defect's structure is a minimum from a search about one site. It needn't be the lowest there, nor its charge the stable one. The cell has one defect for about 100 O, and a uniform background cancels any charge. Its O are matched to the perfect film's by the least movement, which also names any vacant site, and a distance from the defect is from the nearest of that site and its H. r²SCAN and LAK are meta-GGAs, and HSE06 is a screened hybrid. A shift is a core electron's binding energy, as XPS sees it, less its element's mean in the perfect cell. An initial-state shift has no hole, and is that of the depth of r²SCAN's 1s level, for the metals too. A shift with the hole comes from the cost in total energy of taking an electron from one atom's O 1s, In 3d, Ga 2p or Zn 2p shell and out of the cell, while the valence electrons relax, without spin, and the atoms and the other core electrons are held. That cost less the 1s level's depth is set against its mean over eight O, or two atoms of that metal, drawn at random from the perfect cell, and the difference is added to the initial-state shift. A defect's cell is aligned with the perfect one on the levels of the half of the atoms that lie furthest from the defect. The atoms described are any hydroxyl's O, the nearest metal to any H on metal and, where electrons are trapped, the nearby metal or pair of metals whose spheres gain most s electrons in r²SCAN. Beside an H, those must also match the metals that hold the electrons in our DFT code. If that leaves no O or no metal, the most changed one is added, which is that within 4 Å whose 1s level the defect moves most, up or down. In, Ga and Zn count as bonded to O within 2.65, 2.35 and 2.5 Å, and to H within 2.45, 2.2 and 2.25, and H to O within 1.3.", "film's_making": "The film is modelled by 8 cubic, periodic and stoichiometric cells of 162 atoms, with no surface and no hydrogen of their own. A learned potential cooled each from a melt, at 30 K/ps from 1,900 to 700 K, at no pressure. Most compositions were cooled more slowly, but those like this one then tend to crystallise. r²SCAN relaxed the cells to zero pressure, though a cube keeps a shear stress of about 1 GPa, and aged them: it put a vacancy (neutral, and +2) or a proton at each O, or a hydride beside each metal atom, relaxed, undid that and relaxed again, and kept any form that was over 0.04 eV lower with no O–O or metal–metal bond. A wider search can still find lower ones. A sputtered or ALD film isn't made so, and its structure may differ.", "known_errors": "An initial-state shift can have the wrong sign beside a defect: in our first 450 or so defects, r²SCAN's hole added 0.4 to 1.0 eV at a hydroxyl, and took 0.3 to 1.0 eV from a metal with trapped electrons, 0.2 ± 0.1 from a hydride's metal and 0.1 ± 0.2 from an O beside a vacancy. Beside a charged defect that was alone, with no free carriers, the shifts would be roughly 0.2 eV higher for each positive charge and lower for each negative one, which can be 100% of them, and that isn't added. The few drawn atoms leave the zero of the shifts with a hole unsure by about 0.04 eV, or 8% of a shift of 0.5 eV. In five defects' cells, a cutoff of 600 eV or four k-points moved r²SCAN's shifts by at most 0.01 eV, or 2% of their mean size. Between gases, such shifts were within about 5% of those of PySCF with all electrons, though each metal had only two or three gases. No larger cell was tried, and no second code has repeated a film.", "lab_check": "Against hydroxyls' measured O 1s shifts in eight crystalline hydroxides and oxyhydroxides, r²SCAN's were 14% (0.16 eV) off on average, mostly too small, which passes our bar of 25%. LAK's and HSE06's were 12% off. In amorphous InGaZnO₄, ZnGa₂O₄ and ZnAl₂O₄, seven separations of O 1s from a metal's line, less the same in that metal's own oxide, were 92% (0.23 eV) off in r²SCAN, which misses that bar, though the sources themselves scatter by 0.1 to 0.3 eV. The shifts of metal–metal bonds in GaSe and InSe had the right sign and were 33% too small, but are too few for a test. No shift at a vacancy or a hydride was checked.", "series": "XPS shifts: single H atoms in oxygen vacancies in amorphous In–Ga–Zn oxide (In:Ga:Zn = 1:1:2)", "cell": {"name": "cell 7, site 108", "atoms_with_no_defect": "In18 Ga18 Zn36 O90", "side_Å": 12.91, "film's_density_g/cm³": 5.67}, "charge": "−1", "hydrogen_is": "H on metal", "metals_about_the_vacant_site_in_the_perfect_film": "GaZn2", "atoms_within_4_Å_of_the_defect_or_described_below,_by_their_numbers_in_this_cell,_xyz_in_Å": "the vacant site: 1.42 0.62 -0.57; H 161: 0.00 0.00 0.00; Zn 52: 1.70 2.07 -1.13; Zn 58: 0.21 1.23 1.01; Ga 35: 1.61 -0.30 -1.97; Zn 67: -0.81 -1.55 -0.06; O 153: 0.59 -1.89 -1.66; O 110: -2.14 -0.69 1.37; O 106: -1.96 0.39 -1.83; O 85: 1.02 2.99 0.73; O 160: 0.41 0.22 2.72; O 140: 0.27 -2.48 1.31; O 72: -1.59 2.13 0.98; O 120: 0.06 2.71 -2.00; In 13: -2.92 0.73 -0.01; Ga 21: 1.33 -1.38 2.36; O 90: 0.60 0.27 -3.52; O 101: 2.98 -0.88 1.83; Ga 18: -0.76 1.35 -2.88; Ga 25: -1.35 -0.14 3.00; O 86: 3.17 3.35 -1.31; O 84: 3.10 -1.25 -2.78; O 143: 4.82 0.13 -0.56; Zn 48: 4.07 -1.45 0.33; O 88: -2.47 -2.40 -0.88; Zn 43: 1.18 -3.51 -0.09; Zn 53: -2.58 -1.37 -2.56; Zn 51: 3.69 0.66 2.61; In 5: 4.89 2.13 -1.51", "about_this_form": ["A wider search in r²SCAN has since found a lower form at this site and charge.", "In r²SCAN this form's highest filled level lies over the conduction edge or within 0.3 eV of it, so in a larger cell the band may take its electrons.", "The perfect film here is a lower form of the cell, to which the search for this defect led, though the drawn atoms are the first form's.", "Its H is bonded as at charge +1, and metals nearby trap the two further electrons. Except in Ga-rich films with no In, such forms nearly always lie over their site's form at +1 in HSE06, even with the Fermi level at the conduction edge."], "atoms": [{"line": "O 1s of atom 90", "is": "the most changed O within 4 Å", "neighbours_(and_how_many_O_each_metal_has)": "Ga at 1.85 Å (4 O), Zn at 1.90 Å (4 O), Ga at 1.94 Å (3 O)", "from_the_defect_Å": 3.09, "in_the_perfect_film": "Ga at 1.87 Å (4 O), Ga at 1.87 Å (4 O), Zn at 1.92 Å (4 O)", "moved_from_there_Å": 0.2, "initial-state_shift_in_r²SCAN_eV": -0.24, "of_which_the_change_from_the_perfect_film_eV": -0.43, "shift_with_the_hole_eV": {"r²SCAN": -0.21, "LAK": -0.19, "HSE06": -0.25}}, {"line": "Zn 2p of atom 58", "is": "the nearest metal to an H on metal", "neighbours": "O at 1.96, 2.00 and 2.01 Å; H at 1.60 Å; nearest metal Zn at 2.73 Å", "from_the_defect_Å": 1.6, "in_the_perfect_film": "O at 1.95, 1.95, 2.01 and 2.02 Å; nearest metal Zn at 2.64 Å", "moved_from_there_Å": 0.17, "initial-state_shift_in_r²SCAN_eV": 0.36, "of_which_the_change_from_the_perfect_film_eV": 0.33, "shift_with_the_hole_eV": {"r²SCAN": -0.07, "LAK": -0.11, "HSE06": -0.09}}, {"line": "Ga 2p of atom 35", "is": "a metal with a share of the trapped electrons", "neighbours": "O at 1.92, 1.94 and 1.95 Å; nearest metal Zn at 2.51 Å", "from_the_defect_Å": 1.69, "in_the_perfect_film": "O at 1.82, 1.83, 1.87 and 1.89 Å; nearest metal Ga at 3.00 Å", "moved_from_there_Å": 0.27, "s_electrons_gained_in_r²SCAN": 0.13, "initial-state_shift_in_r²SCAN_eV": -0.27, "of_which_the_change_from_the_perfect_film_eV": -0.17, "shift_with_the_hole_eV": {"r²SCAN": -0.85, "LAK": -0.84, "HSE06": -0.93}}, {"line": "Zn 2p of atom 52", "is": "a metal with a share of the trapped electrons", "neighbours": "O at 1.96, 1.96 and 2.19 Å; nearest metal Ga at 2.51 Å", "from_the_defect_Å": 1.58, "in_the_perfect_film": "O at 1.88, 1.92, 1.97 and 2.02 Å; nearest metal Zn at 2.64 Å", "moved_from_there_Å": 0.49, "s_electrons_gained_in_r²SCAN": 0.06, "initial-state_shift_in_r²SCAN_eV": 0.23, "of_which_the_change_from_the_perfect_film_eV": 0.68, "shift_with_the_hole_eV": {"r²SCAN": -0.43, "LAK": -0.48, "HSE06": -0.49}}], "other_atoms_within_4_Å": {"columns": "the atom (and its neighbours), its distance from the defect in Å, its initial-state shift in r²SCAN, and the change in that from the perfect film, in eV", "rows": ["Zn 67 (4 O and 1 H, was 4 O) 1.75 -0.13 -0.09", "O 153 (InGaZn2, was InGaZn) 2.58 -0.50 -0.28", "O 110 (InGaZn2) 2.63 -0.33 -0.23", "O 106 (InGaZn) 2.72 0.00 -0.22", "O 85 (InZn3) 2.73 0.00 0.08", "O 160 (Ga2Zn) 2.76 0.14 -0.19", "O 140 (GaZn2) 2.82 -0.32 0.02", "O 72 (In2Zn2) 2.83 -0.23 -0.07", "O 120 (GaZn2) 2.87 -0.46 -0.15", "In 13 (5 O) 3.01 0.03 -0.07", "Ga 21 (4 O) 3.04 -0.17 0.04", "O 101 (GaZn2) 3.23 -0.14 0.07", "Ga 18 (4 O) 3.26 -0.21 -0.20", "Ga 25 (4 O) 3.29 -0.01 -0.10", "O 86 (InGaZn) 3.33 -0.14 -0.09", "O 84 (InGa2) 3.35 0.20 -0.32", "O 143 (In2Zn) 3.43 -0.78 -0.01", "Zn 48 (4 O) 3.48 -0.20 0.03", "O 88 (GaZn3) 3.55 0.15 -0.02", "Zn 43 (5 O, was 4 O) 3.70 -0.37 -0.10", "Zn 53 (4 O) 3.89 0.20 -0.01", "Zn 51 (4 O) 3.90 -0.03 0.04", "In 5 (6 O) 3.90 -0.17 0.02"]}, "initial-state_shifts_in_r²SCAN_of_the_cell's_89_O": {"mean_change_from_the_perfect_film_of_the_14_within_4_Å_eV": -0.13, "greatest_eV": {"here": 0.67, "at_the_same_sites_in_the_perfect_film": 0.7}, "number_over_+0.8_eV": {"here": 0, "at_the_same_sites_in_the_perfect_film": 0}}, "rough_addition_to_the_shifts_beside_the_defect_if_it_were_alone,_with_no_background_or_free_carriers,_as_a_point_charge_in_the_film's_calculated_static_permittivity_eV": -0.23, "mean_seconds_for_one_hole_on_16_vCPUs,_with_the_last_two_starting_from_r²SCAN's_orbitals": {"the start in PBEsol": 266, "r²SCAN": 454, "LAK": 498, "HSE06": 2758}, "run_times": ["r²SCAN ground state, with core levels and field gradients, in VASP, 2 runs (162 atoms): 663 to 1,074 s each on 16 vCPUs (AMD EPYC, Intel Xeon).", "single points with a core hole in r²SCAN, then LAK, then HSE06, in VASP, 4 runs (162 atoms): 3,127 to 4,820 s each on 16 vCPUs (AMD EPYC, Intel Xeon).", "LAK ground state, with core levels and field gradients, in VASP (162 atoms): 739 s on 16 vCPUs (Intel Xeon).", "HSE06 ground state, with core levels and field gradients, in VASP (162 atoms): 4,310 s on 16 vCPUs (AMD EPYC)."]}